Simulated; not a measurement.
{"formula": "Eu2DyNbO6", "space_group": "I4/m", "property": "effective masses", "method": {"name": "r²SCAN without spin–orbit coupling or phonons, as the bare bands' conductivity masses, averaged over each edge's carriers at 300 K", "program": "Our DFT code and BoltzTraP2 26.3.1", "known_error": "We have no test on magnets or on bands as narrow as its holes', whose masses depend strongly on the functional, and whose real carriers often hop as small polarons."}, "notes": ["A carrier's mass is the harmonic mean over directions.", "The distance to the next band is the least at one k-point, among the states within 0.1 eV of the edge.", "A density-of-states mass is that of one band with both spins which would hold as many carriers.", "Spin–orbit coupling on its heavy atoms can change the masses markedly.", "Real 4f levels, which are left out, can lie within the gap, and then take the place of a band edge.", "The moments are held in their order, which a real crystal may have lost at 300 K. Another order, even of nearly the same energy, can halve or double a heavy mass.", "Values are capped at 50 mₑ. A heavier mass is only rough, and the interpolation's noise can make it far too light.", "r²SCAN puts europium's filled 4f states too high, so the holes here may be theirs where a real crystal's aren't.", "The remaining notes are on the crystal's structure and ground state.", "Dy is calculated as trivalent, with its 4f electrons held in the core, so their moment and levels are left out. Its PAW file is pslibrary's, regenerated with an added f projector that was set by agreement with VASP.", "r²SCAN can make the volume of a compound of divalent Eu 5% too small.", "r²SCAN puts europium's filled 4f states too high, so the real gap may be much wider than r²SCAN's.", "r²SCAN can choose the wrong magnetic order, or give one to a crystal that really has none."], "caution": "Some of these results are doubtful; see the notes after them.", "structure": {"cell": {"a": 5.762, "c": 8.41}, "sites": [["Eu", "4d", 0, 0.5, 0.25], ["Dy", "2a", 0, 0, 0], ["Nb", "2b", 0, 0, 0.5], ["O", "4e", 0, 0, 0.2624], ["O", "8h", 0.1954, 0.3346, 0]], "relaxed_in": "r²SCAN", "starting_structure": "a calculated one from the Open Quantum Materials Database"}, "values": {"electron_mass_mₑ": 1.3, "electron_masses_by_direction_mₑ": {"in the ab plane": 1.6, "along c": 0.89}, "electron_density_of_states_mass_mₑ": 1.8, "effective_density_of_conduction_states_at_300_K_per_cm3": 5.9e+19, "conduction_bottom_at": "Γ", "distance_to_the_next_conduction_band_of_its_spin_eV": 0.0, "distance_to_the_conduction_bottom_of_the_other_spin_eV": 0.08, "hole_mass_mₑ": "over 50", "hole_masses_by_direction_mₑ": {"in the ab plane": "over 50", "along c": 39}, "hole_density_of_states_mass_mₑ": 28, "effective_density_of_valence_states_at_300_K_per_cm3": 3.8e+21, "valence_top_at": "Γ", "distance_to_the_next_valence_band_of_its_spin_eV": 0.0, "distance_to_the_valence_top_of_the_other_spin_eV": "over 3"}, "ground_state": {"method": "r²SCAN", "program": "our DFT code", "energy_above_hull_meV_per_atom": 23, "magnetic_order_without_the_4f_moments_of_Dy": "ferromagnetic"}, "notes_on_the_results": {"notes": ["Two bands of one spin meet at the conduction bottom, to within 5 meV.", "Holes, whose edge lies at Γ: 73 mₑ in the ab plane and 38.7 along c, with a harmonic mean of 56. Their density-of-states mass, that of one band with both spins which would hold as many carriers as all their valleys do, is 28.2 mₑ. Two bands of one spin meet at the edge, to within 5 meV. The other spin's edge lies about 3.60 eV lower.", "The gap of these bands, 0.32 eV, is well under HSE06's, 1.83, so their edges may be other states than the real ones, or have other shapes.", "The remaining notes are on the crystal's structure and ground state.", "Going by its formulas, the lowest mixture of competing phases holds more trivalent Eu than the crystal does. r²SCAN binds that ion too weakly, and so puts the crystal too low against that mixture."]}, "run_times": {"this_property": ["Our DFT code, r²SCAN single point with band energies, 5 runs (10 atoms, 8×8×8 k-mesh, spin-polarised): from 14 s (bands at 52 k-points) to 83 s (bands at 261 k-points) on 16 vCPUs (Intel Xeon), summing to 3.0 min.", "BoltzTraP2, band interpolation and Boltzmann transport (10 atoms, 20 bands, 508 irreducible k-points): 10 s on 4 vCPUs (AMD EPYC).", "Together these used 48 vCPU-minutes."]}}